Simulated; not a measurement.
{"series": "A radical breaks one of a surface atom's bonds (the etchant: H; the atom's end groups: I; the atom's bonds to the solid: 3; the atom that the radical attacks: the reacting one; the kind of bond: one to the solid)", "what_changes": "the surface and its site, and where an atom has unlike bonds the one that breaks", "about": "These values are gathered from the members' own records, and the series may have further members that aren't given here. A pair of members is compared in the methods that have both. The methods disagree on it if two put it in opposite orders, each by more than any stated margin, and it's otherwise too close to tell if one is within that margin. Signs are counted likewise. A percentage is null where the mean size is within the margin. Agreement between methods doesn't show that they're right.", "quantities": [{"quantity": "the reaction energy, in eV", "methods_and_checks": ["Plane-wave PAW DFT on slabs in the DFT code, with no zero-point terms. A learned potential proposed the structures, r²SCAN+rVV10 converged them, and any other method is a single point on those. For five abstractions of H from silanes and germane by H or Br atoms in the gas, whose measured activation energies are 0.03 to 0.22 eV, r²SCAN+rVV10 and HSE06-D3(BJ) gave no barrier, and CCSD(T) on r²SCAN+rVV10's paths was 67% too low, so all missed our mark. The highest step of one atom's removal didn't predict the measured activation energies of eight whole etches of Si and SiO₂, and missed our mark. Three of those, all by halogens or their atoms, had a stage for which no path to a stable product was found, and the other five were off by 0.8 eV on average (about 80%). RPBE has no dispersion term, so can put a state that dispersion binds, as it does a large adsorbed molecule, far too high. The methods' agreement is therefore also counted without it."], "members": [{"member": "Ge(100)-(2×1), with one I on each dimer atom; site 1; (*Ge)₂(*GeI)GeI; bond to *Ge (a back bond)", "note": "Its own record lists a doubt. It ends as Ge49–H81–Ge41, with the radical bridging the two atoms whose bond has parted.", "r²SCAN+rVV10": -1.12, "HSE06-D3(BJ)": -0.91, "rev-vdW-DF2": -1.39, "RPBE": -1.11}, {"member": "Ge(100)-(2×1), with one I on each dimer atom; site 1; (*Ge)₂(*GeI)GeI; bond to *GeI (a dimer bond)", "note": "Its own record lists a doubt. One of its states has partly filled levels, and so no true spin state. It's to the lowest product found. The first search's product gives -1.09 eV in r²SCAN+rVV10. The lowest product also has Ge52–I73 formed, which its energy includes. In the lowest product I73 bridges Ge49 and Ge52, which the equation doesn't show.", "r²SCAN+rVV10": -1.28, "HSE06-D3(BJ)": -1.08, "rev-vdW-DF2": -1.67, "RPBE": -1.21}, {"member": "Si(100)-(2×1), with one I on each dimer atom; site 1; (*Si)₂(*SiI)SiI; bond to *SiI (a dimer bond)", "note": "Its own record lists a doubt. One of its states has partly filled levels, and so no true spin state. Its layer is crowded, and the value includes that strain or its relief. It's to the lowest product found. The first search's product gives -0.90 eV in r²SCAN+rVV10.", "r²SCAN+rVV10": -1.26, "HSE06-D3(BJ)": -1.23, "rev-vdW-DF2": -1.37, "RPBE": -1.0}], "agreement": {"margin": 0.03, "all methods but RPBE": {"on_each_member's_sign": {"agree": 3, "disagree": 0}, "on_each_pair's_order": {"agree": 1, "disagree": 1, "too_close_to_tell": 1}}, "all methods": {"on_each_member's_sign": {"agree": 3, "disagree": 0}, "on_each_pair's_order": {"agree": 1, "disagree": 2}}, "HSE06-D3(BJ) against r²SCAN+rVV10": {"on_each_member's_sign": {"agree": 3, "disagree": 0}, "on_each_pair's_order": {"agree": 2, "disagree": 0, "too_close_to_tell": 1}, "mean_difference": 0.147, "mean_absolute_difference_as_percent_of_the_mean_size": 12.0, "mean_absolute_difference_in_changes_between_members_as_percent_of_their_mean_size": 112.5}, "rev-vdW-DF2 against r²SCAN+rVV10": {"on_each_member's_sign": {"agree": 3, "disagree": 0}, "on_each_pair's_order": {"agree": 1, "disagree": 0, "too_close_to_tell": 2}, "mean_difference": -0.257, "mean_absolute_difference_as_percent_of_the_mean_size": 21.0, "mean_absolute_difference_in_changes_between_members_as_percent_of_their_mean_size": 175.0}, "RPBE against r²SCAN+rVV10": {"on_each_member's_sign": {"agree": 3, "disagree": 0}, "on_each_pair's_order": {"agree": 1, "disagree": 1, "too_close_to_tell": 1}, "mean_difference": 0.113, "mean_absolute_difference_as_percent_of_the_mean_size": 9.3, "mean_absolute_difference_in_changes_between_members_as_percent_of_their_mean_size": 156.3}}}]}